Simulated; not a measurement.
{"formula": "CaAg4Ga2", "space_group": "R-3m", "property": "Bader charges", "method": {"name": "r²SCAN, with Bader's analysis of the density", "program": "our DFT code", "known_error": "In our tests on over 100 crystals, our DFT code's and VASP's mean charges of an element differed by 0.01 e in the median, and by about 0.3 e at most, in perchlorates, where our DFT code's match a calculation with all the electrons."}, "notes": ["Sites are numbered by element in the order of the structure's list, and are given only where an element's atoms differ by 0.05 e or more.", "A Bader charge is not an oxidation state: in a salt it's usually smaller, and in an alloy it also counts how the atoms share the space.", "Our own script averages the atoms' charges, and gives any maximum of the density on a bond between two like atoms of a non-metal or metalloid to those atoms.", "Electrons between the atoms, as in an electride, count as an atom's unless the density has a maximum there."], "values": {"mean_charges_e": {"Ca": 1.41, "Ag": -0.29, "Ga": -0.12}, "charges_of_unlike_sites_e": {"Ag1": -0.17, "Ag2": -0.42}, "mean_basin_volumes_Å3": {"Ca": 14.6, "Ag": 20.5, "Ga": 20.6}}, "structure": {"cell": {"a": 4.539, "c": 23.206}, "sites": [["Ca", "3a", 0, 0, 0], ["Ag", "6c", 0, 0, 0.1385], ["Ag", "6c", 0, 0, 0.4259], ["Ga", "6c", 0, 0, 0.2541]], "relaxed_in": "r²SCAN", "starting_structure": "a calculated one from the Alexandria database"}, "ground_state": {"method": "r²SCAN", "program": "our DFT code", "energy_above_hull_meV_per_atom": 98, "magnetic_order": "none"}, "notes_on_the_results": {"notes": ["The remaining notes are on the crystal's structure and ground state.", "Another structure of this formula, one from Alexandria in space group P4_2/mnm, lies 47 meV per atom below the crystal."]}, "run_times": {"this_property": ["Our DFT code, r²SCAN single point with Bader charges (7 atoms, 864 k-points): 25 s on 4 vCPUs (Intel Xeon)."]}}